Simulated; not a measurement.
{"formula": "LiPtRhO4", "space_group": "Imma", "property": "refractive index and optical absorption", "method": {"name": "r²SCAN by independent particles, moved to HSE06's gap, without excitons, local fields, phonons or spin–orbit coupling", "program": "dft", "known_error": "In our tests on 54 crystals with direct gaps over 1.2 eV, it missed the refractive index measured below the gap by 3% on average, while Abbe numbers were about a quarter too high, and absorption near the edge was often only half the measured."}, "notes": ["If p, d or f levels of Pt form a band edge, spin–orbit coupling mixes them, which can brighten a weak or forbidden transition, though not one that parity forbids, and can shrink the spread between polarisations.", "If this gap lies between the filled and the empty d levels of Pt and Rh, excitations within that shell can absorb light far below it.", "The onsets share the error of HSE06's gap. In our tests on 13 compounds of Ru, Rh or Os without moments, to which it gave under 2.3 eV, HSE06's gap was always wider than the measured one, by 0.35 eV on average.", "Coordinates of k are in the reciprocal axes of the conventional cell.", "The remaining notes are on the crystal's structure and ground state.", "In our tests on compounds of Rh, Ir, Pd, Pt or Au with oxygen or a halogen, the gap in r²SCAN was typically 30 to 50% narrower than HSE06's, which may itself be too wide."], "caution": "Some of these results are doubtful; see the notes after them.", "values": {"refractive_index_at_long_wavelengths": 2.38, "electronic_permittivity": 5.68, "refractive_index_at_589_nm": 2.51, "refractive_index_at_589_nm_by_polarisation": {"along a": 2.48, "along b": 2.53, "along c": 2.53}, "birefringence_at_long_wavelengths": 0.047, "birefringence_at_589_nm": 0.048, "abbe_number": 13, "onset_of_direct_absorption_at_1_per_μm_eV": 3.03, "onset_above_band_gap_eV": 0.22, "onset_of_direct_absorption_at_10_per_μm_eV": 3.35, "direct_absorption_at_589_nm_per_μm": 0, "efficiency_of_an_ideal_solar_cell_0.5_μm_thick_by_direct_absorption_percent": 4.0}, "structure": {"cell": {"a": 6.04, "b": 6.11, "c": 8.597}, "sites": [["Li", "4e", 0, 0.25, 0.6328], ["Pt", "4a", 0, 0, 0], ["Rh", "4c", 0.25, 0.25, 0.25], ["O", "8h", 0, 0.0247, 0.2353], ["O", "8i", 0.2215, 0.25, 0.0119]], "relaxed_in": "r²SCAN", "starting_structure": "a calculated one from the Alexandria database"}, "ground_state": {"method": "r²SCAN", "program": "dft", "energy_above_hull_meV_per_atom": 0, "magnetic_order": "none"}, "notes_on_the_results": {"notes": ["Every transition is moved up by 1.37 eV, which makes the least direct gap 2.82 eV, as in HSE06. That is also its band gap.", "The transition across r²SCAN's least direct gap, at the zone-boundary point k = (0, 0, 1), is forbidden or nearly so: its Kane energy 2|p|²/m is under 0.01 eV. No transition at that point up to 3.0 eV higher has a mean Kane energy of 1 eV.", "Some polarisation reaches 1 per μm at 3.00 eV, and at 3.16 eV all of them do, a spread of 0.15 eV. By axis, it is first reached at 3.16 eV along a, 3.16 eV along b and 3.00 eV along c.", "Up to 10 eV, the mean ε₂, smoothed by 0.1 eV, has peaks of 5.2 at 4.1 eV, 5.1 at 5.7 eV and 11 at 7.5 eV.", "Sunlight (AM1.5G) offers 3.0 mA/cm² above the band gap of 2.82 eV, of which a film 500 nm thick on a mirror, with no reflection at its front, absorbs 1.8. With only the radiative loss of a perfect absorber with that gap, a film's efficiency would be 4.0%.", "Spin–orbit coupling, which is left out, widens the least direct gap by 0.08 eV, and may move the onsets by as much."]}, "run_times": {"this_property": ["HSE06 single point with band energies (14 atoms, 5×5×5 k-mesh, bands at 7 k-points): 17 s on 16 vCPUs (AMD EPYC).", "r²SCAN single point with independent-particle optics (14 atoms, 5×5×5 k-mesh, 120 bands, k·p interpolation between the k-points): 89 s on 4 vCPUs (Intel Xeon).", "r²SCAN single point with independent-particle optics (14 atoms, 5×5×5 k-mesh, 1 k-point for the optics, 38 empty bands): 22 s on 4 vCPUs (Intel Xeon).", "Together these used 12 vCPU-minutes."]}}